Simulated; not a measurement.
{"formula": "BeAl2SiN4", "space_group": "I-42m", "property": "point defect", "of": {"defect": "Tm on Al's site"}, "method": {"name": "HSE06 supercell at one k-point, with the atoms held where r²SCAN left them after a search in PBEsol, and corrected for its size, with the 4f electrons of Tm held in the core, as many as Tm³⁺ has", "program": "VASP 6.6.1, with our DFT code for the band gap and the permittivities, and pydefect 0.10.1 for the correction", "known_error": "This sort of defect wasn't checked systematically, but donors' levels deeper than 0.1 eV were 0.3 eV from measured ones on average, and anion vacancies' 0.5 eV; any level at which the 4f shell of Tm gains or loses an electron is missing, and so is any charge that needs one; it binds localised holes less deeply than our study in r²SCAN, by up to 2 eV in the widest gaps."}, "notes": ["Charges from +2 to −2 were calculated, in a supercell of 96 atoms whose images lie 9.9 Å apart. There, at one mean-value k-point, away from Γ, VASP relaxed twelve defect structures with PBEsol, and then, with r²SCAN, the best at each charge that the defect held. A relaxation stops, often at its first step in the second functional, once it is predicted to gain under 4 meV more in the first or 8 meV in the second, and that gain is counted. One that runs out of steps may have up to 50 meV left. The size correction (after Kumagai and Oba) uses a static permittivity of 8.1 to 8.8 by axis.", "An electron that might trap itself beside it wasn't sought.", "The remaining notes are on the crystal's structure and ground state.", "The gap in r²SCAN is typically 20 to 30% too narrow, by our tests."], "caution": "Some of these results are doubtful; see the notes after them.", "values": {"stable_charges": null, "transition_levels": null}, "structure": {"cell": {"a": 4.22, "c": 8.446}, "sites": [["Be", "2a", 0, 0, 0], ["Al", "4d", 0, 0.5, 0.25], ["Si", "2b", 0, 0, 0.5], ["N", "8i", 0.2435, 0.2435, 0.3831]], "relaxed_in": "r²SCAN", "starting_structure": "a calculated one from the Alexandria database"}, "ground_state": {"method": "r²SCAN", "program": "our DFT code", "energy_above_hull_meV_per_atom": 50, "magnetic_order": "none"}, "notes_on_the_results": {"notes": ["VASP then ran HSE06 on three of the defect's structures and on the perfect cell, with the atoms held. Those are the states that were stable in r²SCAN or might become so, and the hybrid hasn't tested any other charge. The valence-band top is the perfect cell's highest level, moved by r²SCAN's step from its k-point to the true top, and the gap of 4.7 eV is HSE06's by our DFT code.", "Its levels in HSE06 aren't settled, since the study in r²SCAN, with self-interaction taken out, traps a hole on it, and the hybrid binds it less than that study does, and by under 0.6 eV if at all, on a structure from that study.", "Counting from the valence-band top, the study from r²SCAN's energies, in the same gap, has (+1/0) at 0.83 eV. That study's energy at a charge of +1 isn't plain r²SCAN's, whose self-interaction tends to spread a carrier. The trapped hole's energy is taken from its orbital, as calculated in the same structure without that carrier.", "These further numbers aren't settled. By HSE06's own states, at +1 and 0, (+1/0) lies 0.48 eV above the valence-band top."]}, "run_times": {"this_property": ["Our DFT code, r²SCAN single point (8 atoms, 128 k-points): 5 s on 4 vCPUs (Intel Xeon 6975P-C).", "Our DFT code, HSE06 single point with band energies (8 atoms, 75 k-points, bands at 1 k-point): 6 s on 16 vCPUs (Intel Xeon Platinum 8488C).", "Our DFT code, r²SCAN single point with band energies (8 atoms, 245 k-points, bands at 4 k-points): 7 s on 4 vCPUs (Intel Xeon Platinum 8259CL).", "Our DFT code, r²SCAN DFPT Γ-point phonons, permittivity and Born charges with their ground state (8 atoms, 128 k-points, further k-points of its own for the field's response): 20 s on 4 vCPUs (Intel Xeon Platinum 8124M).", "pydefect, finite-size charge corrections, 19 runs: 2 to 6 s each on 4 vCPUs, summing to 54 s.", "Its runs, timed or not, include those on the perfect crystal, and the semilocal search for the defect's structures."]}}